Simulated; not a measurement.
{"formula": "Cs4ReO5", "space_group": "I4", "property": "refractive index and optical absorption", "method": {"name": "r²SCAN+rVV10 by independent particles, moved to HSE06's gap, without excitons, local fields, phonons or spin–orbit coupling", "program": "dft", "known_error": "We have no test on magnets, and in our tests on 54 other crystals with direct gaps over 1.2 eV, it missed the refractive index measured below the gap by 3% on average."}, "notes": ["Spin–orbit coupling, which is left out, may change the gap and this spectrum.", "The onsets share the error of HSE06's gap. In our one test on a magnet of a 4d or 5d metal HSE06's gap was about 2 eV wider than the measured one, and in 44 magnetic insulators of 3d metals it missed by 0.7 eV on average.", "Coordinates of k are in the reciprocal axes of the conventional cell.", "The remaining notes are on the crystal's structure and ground state.", "Without a U, the gap in r²SCAN+rVV10 of a compound with moments on an open d shell can be several times too narrow.", "The magnetic orders were compared without spin–orbit coupling, which is strong on Re, and can change which is lowest.", "r²SCAN+rVV10 can choose the wrong magnetic order, or give one to a crystal that really has none."], "caution": "Some of these results are doubtful; see the notes after them.", "structure": {"cell": {"a": 8.711, "c": 5.968}, "sites": [["Cs", "8c", 0.1022, 0.3035, 0], ["Re", "2a", 0, 0, 0.4507], ["O", "2a", 0, 0, 0.1558], ["O", "8c", 0.0699, 0.1983, 0.5354]], "relaxed_in": "r²SCAN+rVV10", "starting_structure": "a calculated one from the Alexandria database"}, "values": {"refractive_index_at_long_wavelengths": 1.93, "electronic_permittivity": 3.71, "refractive_index_at_589_nm": 2.33, "refractive_index_at_589_nm_by_polarisation": {"across c": 2.51, "along c": 1.97}, "birefringence_at_long_wavelengths": 0.121, "birefringence_at_589_nm": 0.542, "abbe_number": null, "onset_of_direct_absorption_at_1_per_μm_eV": 2.02, "onset_above_band_gap_eV": 0.05, "onset_of_direct_absorption_at_10_per_μm_eV": 2.1, "direct_absorption_at_589_nm_per_μm": 11, "efficiency_of_an_ideal_solar_cell_0.5_μm_thick_by_direct_absorption_percent": 15.5}, "ground_state": {"method": "r²SCAN+rVV10", "program": "dft", "energy_above_hull_meV_per_atom": 45, "magnetic_order": "ferromagnetic", "kind_of_order_is_decided_in_this_method": false}, "notes_on_the_results": {"notes": ["Every transition is moved up by 1.17 eV, which makes the least direct gap 2.01 eV, as in HSE06. The band gap in HSE06 is 1.97 eV, and without phonons nothing is absorbed between the two.", "The transition across r²SCAN+rVV10's least direct gap, at a point near k = (0.2, 0.07, 0), is weak: its Kane energy 2|p|²/m is 0.01 eV, as a mean over polarisations (0.02 across c and 0.00 along c). No transition at that point up to 3.0 eV higher has a mean Kane energy of 1 eV. But absorption is strong just above that gap, so the transition across the least direct gap doesn't describe the edge.", "Some polarisation reaches 1 per μm at 2.01 eV, and at 2.10 eV all of them do, a spread of 0.09 eV. By axis, it is first reached at 2.01 eV across c and 2.10 eV along c.", "Up to 9 eV, the mean ε₂, smoothed by 0.1 eV, has 6 peaks, of which the lowest in energy and the most prominent are 1.4 at 2.2 eV, 4.1 at 5.5 eV, 4.1 at 7.0 eV and 2.8 at 8.3 eV.", "Light of 589 nm lies above the direct gap, so the index there is the real part of a complex one, which we haven't tested and which can change fast with the wavelength. The mean index doesn't rise from 656 nm to 486, where it is 2.08 and 1.92, so it has no Abbe number.", "Sunlight (AM1.5G) offers 15.2 mA/cm² above the band gap of 1.97 eV, of which a film 500 nm thick on a mirror, with no reflection at its front, absorbs 10.1. With only the radiative loss of a perfect absorber with that gap, a film's efficiency would be 15.5%. That is as uncertain as the absorption near the edge.", "The shift exceeds the gap that it corrects, so the strength of the absorption near the edge is uncertain. Where that absorption is strong, the index is uncertain too, even at long wavelengths. In a magnet one shift for all transitions is crude, and those within an ion's own shell, which colour many such crystals, are missing. If p, d or f levels of Re form a band edge, spin–orbit coupling mixes them, which can brighten a weak or forbidden transition, though not one that parity forbids, and can shrink the spread between polarisations.", "The remaining notes are on the crystal's structure and ground state.", "The magnetic order is undecided, since the lowest states are too close to rank with confidence.", "The gap depends on the order: in r²SCAN+rVV10 and on the same k-points, another state, with opposed spins and no net moment, has a gap that is 0.09 eV wider."]}, "run_times": {"this_property": ["HSE06 single point with band energies (10 atoms, 45 k-points, bands at 7 k-points, spin-polarised): 19 s on 16 vCPUs (AMD EPYC).", "r²SCAN+rVV10 single point with independent-particle optics (10 atoms, 180 k-points, 90-point k-mesh for the optics, 89 bands, k·p interpolation between the k-points, spin-polarised): 25 s on 16 vCPUs (Intel Xeon).", "r²SCAN+rVV10 single point with independent-particle optics (10 atoms, 180 k-points, 1 k-point for the optics, 20 empty bands, spin-polarised): 84 s on 16 vCPUs (Intel Xeon).", "Together these used 34 vCPU-minutes."]}}